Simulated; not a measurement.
{"formula": "Eu2Co12P7", "space_group": "P-6", "property": "relaxed structure and formation energy", "method": {"name": "r²SCAN", "program": "dft", "known_error": "On magnetic metals in our tests, it missed measured formation enthalpies by 0.08 eV per atom and volumes by 2% on average. Its competing phases and elements may have used any of our builds. Put on one zero, their energies agreed within 0.13 meV per atom in nine of ten, but about one magnetic run in fifty ended in another state."}, "notes": ["A learned potential took the relaxation's first steps, and DFT finished it. No distortion of lower symmetry was looked for, except any that an order of spins or orbitals brings, so the crystal may be unstable against one.", "The hull is built from a list of measured and predicted phases of these elements, in the same method. Most of those were relaxed by a learned potential and then loosely by DFT, which in a few left the potential's cell as it was.", "In our tests the cohesive energies of 22 transition metals missed by 0.4 eV per atom on average, and a compound carries its elements' errors in proportion.", "The states at the Fermi level are averaged over about 0.1 eV.", "A label such as Eu1 counts that element's sites, in the structure's order.", "Our list of phases has no other structure of this formula, so none was compared.", "r²SCAN can give a metal moments that are too large, or that the real one lacks, and can choose the wrong order."], "caution": "Some of these results are doubtful; see the notes after them.", "structure": {"cell": {"a": 8.972, "c": 3.639}, "sites": [["Eu", "1a", 0, 0, 0], ["Eu", "1d", "1/3", "2/3", 0.5], ["Co", "3j", 0.0912, 0.3904, 0], ["Co", "3j", 0.395, 0.2161, 0], ["Co", "3k", 0.0495, 0.7625, 0.5], ["Co", "3k", 0.5494, 0.1265, 0.5], ["P", "1e", "2/3", "1/3", 0], ["P", "3j", 0.0774, 0.636, 0], ["P", "3k", 0.2665, 0.0426, 0.5]], "relaxed_in": "r²SCAN", "before_relaxation": {"source": "a calculated one from the Materials Project", "space_group": "P-6", "cell": {"a": 9.091, "c": 3.583}, "sites": [["Eu", "1a", 0, 0, 0], ["Eu", "1d", "1/3", "2/3", 0.5], ["Co", "3j", 0.0987, 0.3895, 0], ["Co", "3j", 0.3961, 0.2148, 0], ["Co", "3k", 0.0487, 0.7656, 0.5], ["Co", "3k", 0.5349, 0.098, 0.5], ["P", "1e", "2/3", "1/3", 0], ["P", "3j", 0.069, 0.6256, 0], ["P", "3k", 0.2685, 0.0422, 0.5]]}}, "values": {"formation_energy_eV_per_atom": -0.626, "energy_above_hull_meV_per_atom": 3, "cohesive_energy_eV_per_atom": 4.66, "band_gap_eV": 0.0, "states_at_fermi_level_per_eV_per_atom": 0.41, "unenhanced_sommerfeld_coefficient_mJ_per_K2_per_mol_of_atoms": 0.97, "density_g_per_cm3": 8.04, "volume_Å3_per_atom": 12.08, "magnetic_order": "ferromagnetic", "kind_of_order_is_decided_in_this_method": false, "net_moment_μB_per_formula_unit": 21.55, "dimensions_of_bonding": 3, "is_polar": false, "nearest_neighbours_Å": {"Co–P": 2.12, "Eu–P": 2.83}, "neighbours": {"Eu1": "6 P at 2.87 Å, 12 Co (6 at 3.00, 3 at 3.07 and 3 at 3.17 Å) and 2 Eu at 3.64 Å [EuP₆ trigonal prism; 3 more P at 3.66 Å]", "Eu2": "6 P at 2.83 Å, 9 Co (6 at 2.96 and 3 at 3.07 Å) and 2 Eu at 3.64 Å [EuP₆ trigonal prism; 3 more P at 3.71 Å]", "Co1 and Co3": "4 P at 2.22 to 2.33 Å, 5 Co at 2.44 to 2.79 Å and 3 Eu at 2.96 to 3.17 Å [CoP₄ tetrahedron, angles 106 to 113°]", "Co2": "4 P (1 at 2.12, 1 at 2.17 and 2 at 2.30 Å), 7 Co (1 at 2.44, 2 at 2.57 and 4 at 2.64 Å) and 1 Eu at 3.07 Å [CoP₄ tetrahedron, angles 101 to 114°]", "Co4": "5 P (1 at 2.26, 2 at 2.43 and 2 at 2.61 Å) and 9 Co (5 at 2.64 and 4 at 2.79 Å)", "P1": "9 Co (3 at 2.12 and 6 at 2.43 Å)", "P2": "7 Co (5 at 2.17 to 2.27 and 2 at 2.61 Å) and 2 Eu at 2.83 Å", "P3": "7 Co at 2.26 to 2.33 Å and 2 Eu at 2.87 Å"}, "lowest_mixture_of_other_formulas": [{"formula": "EuCo2P2", "space_group": "I4/mmm", "share_of_atoms": 0.476, "formation_energy_eV_per_atom": -0.911, "structure_is_from": "the Materials Project"}, {"formula": "Co2P", "space_group": "Fm-3m", "share_of_atoms": 0.429, "formation_energy_eV_per_atom": -0.455, "structure_is_by_analogy": true}, {"formula": "Co", "share_of_atoms": 0.095}], "energy_above_that_mixture_meV_per_atom": 3}, "notes_on_the_results": {"notes": ["Through its 6 P, each Eu shares faces with 2 Eu, edges with 12 Co, and corners with 18 Co. Through their 4 P, Co1 and Co3 each share edges with 3 Eu and 5 Co, and corners with 2 Eu and 14 Co (Co–P–Co 106 to 147°). Through its 4 P, Co2 shares edges with 1 Eu and 7 Co, and corners with 4 Eu and 12 Co (Co–P–Co 105 to 147°). Through its 5 P, Co4 shares edges with 1 Eu and 11 Co, and corners with 4 Eu and 12 Co (Co–P–Co 109 to 141°).", "The formation energy is relative to distorted bcc Eu (antiferromagnetic in r²SCAN), ferromagnetic fcc Co (lower in r²SCAN than its usual form) and black P (measured enthalpies usually start from red P or else from white P, which lies higher).", "The Co₂P in the mixture lies 50 meV per atom below a measured form, which is in space group Pnma (COD 9009202).", "The relaxed crystal is itself among the listed phases, one from the Materials Project, and the Materials Project or the COD lists a sample in its space group.", "r²SCAN puts Eu's filled 4f levels too high, which narrows the gap of a compound of divalent Eu or closes it, and its volume can be 5% too small. It also binds trivalent Eu too weakly, by about 0.6 eV for each Eu atom beyond its usual error, in our test against measurement. r²SCAN puts the magnetic metals Cr, Fe and Co too low in energy beside many of their compounds, so one that has been made can seem unstable, most of all where that element is among its competing phases. In our tests, the formation energies of CoSb, Co₂P, Zr₂Co, HfCo₂, FeGe, FeSi and Cr₃Si lay about 0.1 to 0.2 eV per atom above measured ones, but those of Pt's alloys with Cr or Fe (CrPt₃, FePt, FePt₃ and Fe₃Pt) lay about as far below.", "The magnetic order is undecided, since the lowest states are too close to rank with confidence."]}, "run_times": {"relaxation_and_ground_state": ["r²SCAN single point (21 atoms, 63 k-points, spin-polarised): 47 s on 4 vCPUs (AMD EPYC).", "r²SCAN single point, 88 runs (spin-polarised): from 20 s to 4.0 min (both of those: 21 atoms, 275 k-points, light settings) on 16 vCPUs (AMD EPYC), summing to 99 min.", "r²SCAN relaxation, 3 runs (21 atoms, spin-polarised): from 38 s (250 k-points, 5 steps) to 62 s (176 k-points, 8 steps) on 16 vCPUs (AMD EPYC), summing to 2.4 min.", "r²SCAN single point, 5 runs (21 atoms, 275 k-points, spin-polarised, light settings): 4.9 to 7.7 min each on 16 vCPUs (AMD EPYC), summing to 34 min.", "r²SCAN single point with band energies (21 atoms, 504 k-points, bands at 132 k-points, spin-polarised): 99 s on 16 vCPUs (AMD EPYC).", "Together these used 36 vCPU-hours."]}}